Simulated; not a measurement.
{"series": "added HX (1.1 per nm², or 1/16 for each (1×1) cell of the unreconstructed face), on diamond(111), with one H on each top C atom", "what_changes": "the halogen X", "about": "These values are gathered from the members' own records, and the series may have further members that aren't given here. A pair of members is compared in the methods that have both. The methods disagree on it if two put it in opposite orders, each by more than any stated margin, and it's otherwise too close to tell if one is within that margin. Signs are counted likewise. A percentage is null where the mean size is within the margin. Agreement between methods doesn't show that they're right.", "quantities": [{"quantity": "the mean energy of HX(g) → HX(surface, split or whole), in eV", "methods_and_checks": ["r²SCAN+rVV10, on the lowest structures that a search on learned potentials and DFT's relaxations found. A mean or a change counts from the starting surface. RPBE, rev-vdW-DF2 and HSE06 are single points on the r²SCAN+rVV10 structures and lattice, and of those only rev-vdW-DF2 has dispersion. The cell keeps the untreated lattice, so a modified layer can be strained. Energies have no zero-point, thermal or spin–orbit terms, and none is a barrier. Against measurements, r²SCAN+rVV10 overbound atoms on metals by a mean 12% of their bonds (28% for halogens), where RPBE erred by 5%, and its shifts of levels were off by 38%. Both missed our marks. No binding energy was checked on a semiconductor."], "members": [{"member": "F", "note": "Back bonds broken in the cell: 1. Added atoms that lie beneath a neighbour: 0. Still whole: 0 of the 1 HF. A whole HF that only dispersion holds didn't count, and would probably be lower. Its own record lists a doubt.", "r²SCAN+rVV10": 2.64, "RPBE": 2.97, "rev-vdW-DF2": 2.67, "HSE06": 2.96}, {"member": "Cl", "note": "Back bonds broken in the cell: 1. Added atoms that lie beneath a neighbour: 0. Still whole: 0 of the 1 HCl. A whole HCl that only dispersion holds didn't count, and would probably be lower. Its own record lists a doubt.", "r²SCAN+rVV10": 2.74, "RPBE": 3.3, "rev-vdW-DF2": 2.74, "HSE06": 3.17}], "agreement": {"margin": 0.03, "all methods": {"on_each_member's_sign": {"agree": 2, "disagree": 0}, "on_each_pair's_order": {"agree": 1, "disagree": 0}}, "RPBE against r²SCAN+rVV10": {"on_each_member's_sign": {"agree": 2, "disagree": 0}, "on_each_pair's_order": {"agree": 1, "disagree": 0}, "mean_difference": 0.445, "mean_absolute_difference_as_percent_of_the_mean_size": 16.5, "mean_absolute_difference_in_changes_between_members_as_percent_of_their_mean_size": 230.0}, "rev-vdW-DF2 against r²SCAN+rVV10": {"on_each_member's_sign": {"agree": 2, "disagree": 0}, "on_each_pair's_order": {"agree": 1, "disagree": 0}, "mean_difference": 0.015, "mean_absolute_difference_as_percent_of_the_mean_size": 0.6, "mean_absolute_difference_in_changes_between_members_as_percent_of_their_mean_size": 30.0}, "HSE06 against r²SCAN+rVV10": {"on_each_member's_sign": {"agree": 2, "disagree": 0}, "on_each_pair's_order": {"agree": 1, "disagree": 0}, "mean_difference": 0.375, "mean_absolute_difference_as_percent_of_the_mean_size": 13.9, "mean_absolute_difference_in_changes_between_members_as_percent_of_their_mean_size": 110.0}}}, {"quantity": "the rise of the vacuum level over the slab's inside, in eV", "methods_and_checks": ["r²SCAN+rVV10, on the lowest structures that a search on learned potentials and DFT's relaxations found. A mean or a change counts from the starting surface. RPBE, rev-vdW-DF2 and HSE06 are single points on the r²SCAN+rVV10 structures and lattice, and of those only rev-vdW-DF2 has dispersion. The cell keeps the untreated lattice, so a modified layer can be strained. Energies have no zero-point, thermal or spin–orbit terms, and none is a barrier. Against measurements, r²SCAN+rVV10 overbound atoms on metals by a mean 12% of their bonds (28% for halogens), where RPBE erred by 5%, and its shifts of levels were off by 38%. Both missed our marks. No binding energy was checked on a semiconductor. A rebuilt layer's shift of levels depends on the structure that its search ended in, which all the methods share. In 76 such layers a second search moved it by a mean 22% (0.24 eV) in r²SCAN+rVV10, and by up to 2 eV, with a change of sign. It moved 78 plain overlayers' shifts by a mean 4%, and seven of those by 0.05 to 0.5 eV."], "members": [{"member": "F", "note": "Its own record lists a doubt.", "r²SCAN+rVV10": 0.4, "RPBE": 0.39, "rev-vdW-DF2": 0.39, "HSE06": 0.42}, {"member": "Cl", "note": "Its own record lists a doubt.", "RPBE": 0.36, "rev-vdW-DF2": 0.33, "HSE06": 0.38}]}, {"quantity": "the energy to take off CX(g), in eV", "methods_and_checks": ["r²SCAN+rVV10. Each value is one local removal from the lowest structure that a search found, with ligands from within 5 Å. What stays behind was only relaxed, so a value is an upper bound, and can jump by several eV between members with the atom that was within reach and how well its hole heals. All the methods share those structures, so their agreement doesn't make such a jump a trend in etching. None has been checked against a measurement. RPBE, rev-vdW-DF2 and HSE06 are single points on the r²SCAN+rVV10 structures and lattice, and of those only rev-vdW-DF2 has dispersion. The cell keeps the untreated lattice, so a modified layer can be strained. Energies have no zero-point, thermal or spin–orbit terms, and none is a barrier."], "members": [{"member": "F", "note": "Bonds cut: 3 C–C. It had 1 of its 1 ligand already. Its own record lists a doubt.", "RPBE": 8.09, "rev-vdW-DF2": 8.92, "HSE06": 8.87}, {"member": "Cl", "note": "Bonds cut: 3 C–C, 1 C–H and 1 C–Cl. It had none of its 1 ligand, and took 1 from other atoms. With the rest in its lowest known form it would be 8.60 eV in r²SCAN+rVV10. Its own record lists a doubt.", "RPBE": 8.42, "rev-vdW-DF2": 9.57, "HSE06": 9.51}]}]}